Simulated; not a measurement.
{"formula": "La3In4Ge", "space_group": "I4/mcm", "property": "surface energy and work function", "of": {"face": "(1 0 0)", "termination": "La, with 2 In at 0.21 Å beneath it as cut"}, "method": {"name": "r²SCAN on a slab", "program": "dft", "known_error": "In our r²SCAN tests, work functions were 0.2 eV too low on average and up to 0.7 (37 faces of 16 crystals), and five elements' mean surface energies within 21% of measurement; compounds' are untested."}, "notes": ["The surface stress is rough: in our test on one face of a metal, it went from 0.8 to 1.9 N/m with the mesh and the thickness.", "The cut breaks 15.1 La–In (3.26 to 3.43 Å), 3.8 In–In (3.08 Å) and 3.8 La–Ge (3.24 Å) bonds per nm², for the two new faces together.", "The slab is bare and stoichiometric. A learned potential (PET-OMat) chose its cut and starting positions, from which r²SCAN relaxed it. A reconstruction may have been missed, and no other thickness was tried."], "structure": {"cell": {"a": 8.683, "c": 12.168}, "sites": [["La", "4a", 0, 0, 0.25], ["La", "8h", 0.166, 0.666, 0], ["In", "16l", 0.1423, 0.6423, 0.3149], ["Ge", "4c", 0, 0, 0]], "relaxed_in": "r²SCAN", "starting_structure": "a calculated one from the Materials Project", "slab": {"atoms": 48, "thickness_A": 13.0, "surface_cell": {"a": 8.68, "b": 12.17, "gamma": 90.0}}}, "values": {"surface_energy_J_per_m2": 0.89, "work_function_eV": 3.5, "tensile_surface_stress_averaged_over_directions_N_per_m": 1.5, "outer_atoms_move_out_from_slab_middle_A": {"La": -0.28}}, "ground_state": {"method": "r²SCAN", "program": "dft", "energy_above_hull_meV_per_atom": 10, "magnetic_order": "none"}, "run_times": {"this_property": ["The learned potential PET-OMat, first guess at the structure, which DFT may not use (16 atoms): 9 s on 4 vCPUs (AMD EPYC).", "The learned potential PET-OMat, screening and relaxations of candidate slabs, 3 runs (at most 112 atoms): from 87 s (1 face) to 8.3 min (12 faces) on 16 vCPUs (AMD EPYC), summing to 12 min.", "r²SCAN relaxation in a fixed cell, 5 runs (cell with vacuum): from 52 s (32 atoms, 25 k-points, 6 steps) to 5.2 min (64 atoms, 15 k-points, 9 steps) on 16 vCPUs (AMD EPYC), summing to 12 min.", "r²SCAN single point, 9 runs: from 43 s (16 atoms, 490 k-points) to 3.2 min (64 atoms, 28 k-points, cell with vacuum) on 16 vCPUs (AMD EPYC), summing to 14 min.", "Together these used 10 vCPU-hours.", "These runs were for 5 cuts of its faces together."]}}